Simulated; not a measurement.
{"formula": "Cr2NiIr9", "space_group": "P4/mmm", "property": "Mössbauer parameters", "of": {"nucleus": "193Ir"}, "method": {"name": "r²SCAN", "program": "dft", "known_error": "These runs use the DFT code's usual PAW data, as the ground state did."}, "notes": ["The hyperfine field rests on the calculated magnetic order, leaves out its orbital and dipolar parts, which can be as large, and isn't given as a value. It has hardly been tested at this nucleus, and may be several times off.", "Spin–orbit coupling is left out, which can move the gradients at and beside Ir. In our tests it moved some heavy elements' by next to nothing, and Bi's in Bi₂Se₃ by over half.", "The gradients are those of the magnetic state, whose order, uneven filling of the orbitals or slight distortion can give a site a gradient or an asymmetry that the structure's symmetry forbids.", "The remaining notes are on the crystal's structure and ground state.", "r²SCAN puts the magnetic metals Cr, Fe and Co too low in energy beside many of their compounds, so one that has been made can seem unstable, most of all where that element is among its competing phases.", "r²SCAN can give a metal moments that are too large, or that the real one lacks, and can choose the wrong order."], "structure": {"cell": {"a": 3.795, "c": 11.395}, "sites": [["Cr", "2g", 0, 0, 0.33], ["Ni", "1a", 0, 0, 0], ["Ir", "1c", 0.5, 0.5, 0], ["Ir", "2e", 0, 0.5, 0.5], ["Ir", "2h", 0.5, 0.5, 0.3337], ["Ir", "4i", 0, 0.5, 0.1673]], "relaxed_in": "r²SCAN", "starting_structure": "a calculated one from the Alexandria database"}, "values": {"sites": {"Ir1": {"isomer_shift_mm_per_s": 0.29, "quadrupole_splitting_mm_per_s": -0.92, "Vzz_1e21_V_per_m2": -5.99, "asymmetry": 0, "Vzz_axis": "along c", "contact_hyperfine_field_T": null}, "Ir2": {"isomer_shift_mm_per_s": 0.63, "quadrupole_splitting_mm_per_s": -0.71, "Vzz_1e21_V_per_m2": -4.52, "asymmetry": 0.29, "Vzz_axis": "at right angles to c", "contact_hyperfine_field_T": null}, "Ir3": {"isomer_shift_mm_per_s": 0.7, "quadrupole_splitting_mm_per_s": -0.96, "Vzz_1e21_V_per_m2": -6.22, "asymmetry": 0, "Vzz_axis": "along c", "contact_hyperfine_field_T": null}, "Ir4": {"isomer_shift_mm_per_s": 0.54, "quadrupole_splitting_mm_per_s": -1.03, "Vzz_1e21_V_per_m2": -6.64, "asymmetry": 0.11, "Vzz_axis": "at right angles to c", "contact_hyperfine_field_T": null}}, "mean_isomer_shift_mm_per_s": 0.57}, "ground_state": {"method": "r²SCAN", "program": "dft", "energy_above_hull_meV_per_atom": 28, "magnetic_order": "ferrimagnetic"}, "notes_on_the_results": {"notes": ["The parameters are for atoms at rest. Velocities are for the γ ray of 73 keV. The splitting has the sign of eQVzz, for the ground level's tabulated quadrupole moment Q of +751 mb (Stone, IAEA, INDC(NDS)-0833, 2021). A site's number counts its element's sites in the structure's order.", "At Ir1 the calculation gives a contact hyperfine field of +8.1 T, counted as positive along the crystal's net spin moment.", "At Ir2 the calculation gives a contact hyperfine field of −42.8 T, counted as positive along the crystal's net spin moment.", "At Ir3 the calculation gives a contact hyperfine field of −39.3 T, counted as positive along the crystal's net spin moment.", "At Ir4 the calculation gives a contact hyperfine field of −21.4 T, counted as positive along the crystal's net spin moment.", "By Löwdin's projections in the DFT code, Ir1's d orbitals hold 7.93 electrons, and dxy + dx²−y² − (dxz + dyz)/2 − dz² is +0.07, with z along the axis of Vzz; Ir3's d orbitals hold 7.87 electrons, and dxy + dx²−y² − (dxz + dyz)/2 − dz² is +0.06, with z along the axis of Vzz; Ir4's d orbitals hold 7.89 electrons, and dxy + dx²−y² − (dxz + dyz)/2 − dz² is +0.05, with z along the axis of Vzz. These counts move charge from anions to cations, so they compare only between sites with like neighbours, and to about 0.03 electron. A positive imbalance makes Vzz more positive, but uneven p orbitals, which aren't counted, often outweigh it.", "The isomer shift is against Ir metal, from the density at the nucleus by a straight line that is fitted to the measured shifts of 7 sites. So few sites make the known error itself unsure, and five of them are complex ions, which we calculated in salts of our own choice."]}, "run_times": {"this_property": ["r²SCAN single point with electric field gradients (12 atoms, 1,152 k-points, spin-polarised): 2.1 min on 16 vCPUs (Intel Xeon).", "r²SCAN single point with electric field gradients on a coarser k-mesh as a check (12 atoms, 486 k-points, spin-polarised): 2.6 min on 4 vCPUs (Intel Xeon).", "r²SCAN single point (12 atoms, 486 k-points, spin-polarised): 91 s on 16 vCPUs (Intel Xeon).", "Together these used 69 vCPU-minutes."]}}